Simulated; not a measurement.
{"formula": "SrAu2S2", "space_group": "I4_1/amd", "property": "dielectric response", "method": {"name": "r²SCAN perturbation theory for the field, and r²SCAN+rVV10 finite displacements for the vibrations, at 0 K", "program": "dft", "known_error": "In our tests against measurements, in r²SCAN, electronic permittivities over 5, in transition metals' compounds, were typically 16% too high (12 crystals), and static ones under 20 in those compounds were 13% off (10, mostly measured at room temperature)."}, "notes": ["The indices and the reflectance, at normal incidence, hold well below the gap and above the vibrations, and the polarisability is by Clausius and Mossotti's relation. A single permittivity is a mean over directions, and the single index and the reflectance follow from the mean electronic permittivity. The principal indices are listed lowest first, and the birefringence is their spread.", "Tensors have x along a and y in the plane of a and b, and a Born tensor is that of the atom at its site's listed position, with a row for each direction of the field.", "The listed frequencies are harmonic, at Γ and transverse, with each degenerate set given once. Stability away from Γ wasn't calculated.", "The values leave out spin–orbit coupling.", "The remaining notes are on the crystal's structure and ground state.", "The gap in r²SCAN+rVV10 is typically 20 to 30% too narrow, by our tests.", "With spin–orbit coupling a gap in r²SCAN+rVV10 is usually too narrow, so it needn't be nearer the real one than the gap without."], "structure": {"origin_choice": 2, "cell": {"a": 6.139, "c": 12.59}, "sites": [["Sr", "4a", 0, 0.75, 0.125], ["Au", "8d", 0, 0, 0.5], ["S", "8e", 0, 0.25, 0.1123]], "relaxed_in": "r²SCAN+rVV10", "starting_structure": "a calculated one, made by putting other elements into a structure from the Materials Project or the Crystallography Open Database and relaxing it with the learned potential PET-OMat"}, "values": {"static_permittivity": 12.4, "electronic_permittivity": 6.45, "ionic_permittivity": 5.92, "refractive_index": 2.54, "principal_refractive_indices": [2.525, 2.546, 2.546], "birefringence": 0.021, "reflectance_below_the_gap": 0.189, "electronic_polarisability_Å3_per_formula_unit": 18.3, "static_permittivity_tensor": [[13.3, 0, 0], [0, 13.3, 0], [0, 0, 10.6]], "electronic_permittivity_tensor": [[6.48, 0, 0], [0, 6.48, 0], [0, 0, 6.38]], "born_charges_e": [{"site": "Sr", "mean": 2.85, "tensor": [[2.75, 0, 0], [0, 2.75, 0], [0, 0, 3.03]]}, {"site": "Au", "mean": 0.26, "tensor": [[-0.35, 0, 0], [0, 0.53, 0.65], [0, 0.08, 0.6]]}, {"site": "S", "mean": -1.68, "tensor": [[-1.44, 0, 0], [0, -1.49, 0], [0, 0, -2.12]]}], "infrared_active_frequencies_cm-1": [36, 59, 68, 69, 121, 204, 317, 345], "permittivity_that_each_adds": [1.12, 0.92, 0.0, 1.49, 1.08, 0.84, 0.15, 0.32], "other_optical_frequencies_cm-1": [46, 49, 51, 58, 85, 121, 177, 297, 350, 355, 369], "highest_polar_longitudinal_frequency_cm-1": 372}, "ground_state": {"method": "r²SCAN+rVV10", "program": "dft", "energy_above_hull_meV_per_atom": 6, "magnetic_order": "none"}, "notes_on_the_results": {"notes": ["Of the 5.92 that the ions add to the mean permittivity, 1.49 comes from the vibration at 69 cm⁻¹ (kinetic energy 48% Au and 47% Sr), 1.12 from that at 36 cm⁻¹ (81% Au and 15% Sr) and 1.08 from that at 121 cm⁻¹ (67% Sr and 30% Au). The polar vibrations' mean frequency, weighted by what each adds and taken over inverse squares, is 63 cm⁻¹.", "The lowest optical vibration's kinetic energy is 81% Au and 15% Sr, and the highest one's 99% S.", "The structure's symmetry forbids piezoelectricity."]}, "run_times": {"this_property": ["r²SCAN+rVV10 finite-difference Γ-point phonons with their ground state (10 atoms, 75 k-points): 31 s on 16 vCPUs (AMD EPYC).", "r²SCAN DFPT permittivity and Born charges with their ground state (10 atoms, 75 k-points, further k-points of its own for the field's response): 30 s on 16 vCPUs (AMD EPYC).", "Together these used 16 vCPU-minutes."]}}